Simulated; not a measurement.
{"formula": "ThRhGa", "space_group": "P-62m", "property": "relaxed structure and formation energy", "method": {"name": "r²SCAN", "program": "our DFT code", "known_error": "On alloys and other crystals with few anions or none in our tests, it missed measured formation enthalpies by 0.05 eV per atom and volumes by 1.5% on average. Its competing phases and elements may have used one too. Put on one zero, their energies agreed within 0.13 meV per atom in nine of ten, but about one magnetic run in fifty ended in another state."}, "notes": ["A learned potential took the relaxation's first steps, and DFT finished it. No distortion of lower symmetry was looked for, except any that an order of spins or orbitals brings, so the crystal may be unstable against one.", "The values with spin–orbit coupling rest on a further run, with no atom moved. All the others leave it out. In our tests on ThN and ThTe, the coupling raised the formation energy by 0.01 eV per atom in our DFT code, but by 0.06 and 0.03 in VASP.", "The hull is built from a list of measured and predicted phases of these elements, in the same method. Most of those were relaxed by a learned potential and then loosely by DFT, which in a few left the potential's cell as it was.", "In our tests the cohesive energies of 22 transition metals missed by 0.4 eV per atom on average, and a compound carries its elements' errors in proportion.", "In our tests the cohesive energies of Th to Cm missed by up to 1 eV per atom.", "The states at the Fermi level are averaged over about 0.1 eV.", "A label such as Rh1 counts that element's sites, in the structure's order.", "The formation energy is relative to fcc Th, fcc Rh and α-Ga.", "Thorium has no stable isotope, so this crystal is radioactive."], "structure": {"cell": {"a": 7.183, "c": 4.092}, "sites": [["Th", "3f", 0.4154, 0, 0], ["Rh", "1a", 0, 0, 0], ["Rh", "2d", "1/3", "2/3", 0.5], ["Ga", "3g", 0.7664, 0, 0.5]], "relaxed_in": "r²SCAN", "before_relaxation": {"source": "a calculated one from the Materials Project", "space_group": "P-62m", "cell": {"a": 7.201, "c": 4.078}, "sites": [["Th", "3f", 0.4151, 0, 0], ["Rh", "1a", 0, 0, 0], ["Rh", "2d", "1/3", "2/3", 0.5], ["Ga", "3g", 0.7664, 0, 0.5]]}}, "values": {"formation_energy_eV_per_atom": -0.955, "energy_above_hull_meV_per_atom": 0, "cohesive_energy_eV_per_atom": 5.69, "band_gap_eV": 0.0, "states_at_fermi_level_per_eV_per_atom": 0.59, "unenhanced_sommerfeld_coefficient_mJ_per_K2_per_mol_of_atoms": 1.39, "density_g_per_cm3": 11.02, "volume_Å3_per_atom": 20.32, "magnetic_order": "none", "formation_energy_with_spin_orbit_eV_per_atom": -0.966, "band_gap_with_spin_orbit_eV": 0.0, "states_at_fermi_level_with_spin_orbit_per_eV_per_atom": 0.58, "dimensions_of_bonding": 3, "is_polar": false, "nearest_neighbours_Å": {"Rh–Ga": 2.65, "Th–Rh": 2.98}, "neighbours": {"Th": "5 Rh at 2.98 Å, 6 Ga (2 at 3.25 and 4 at 3.30 Å) and 4 Th at 3.74 Å", "Rh1": "6 Ga at 2.65 Å and 3 Th at 2.98 Å", "Rh2": "3 Ga at 2.82 Å and 6 Th at 2.98 Å", "Ga": "4 Rh (2 at 2.65 and 2 at 2.82 Å), 2 Ga at 2.91 Å and 6 Th (2 at 3.25 and 4 at 3.30 Å)"}, "lowest_mixture_of_other_formulas": [{"formula": "Th2Rh4Ga3", "space_group": "Cmce", "share_of_atoms": 0.429, "formation_energy_eV_per_atom": -0.939, "structure_is_from": "OQMD"}, {"formula": "ThGa2", "space_group": "I4_1/amd", "share_of_atoms": 0.286, "formation_energy_eV_per_atom": -0.741, "structure_is_from": "the Materials Project"}, {"formula": "ThRh", "space_group": "Cmcm", "share_of_atoms": 0.286, "formation_energy_eV_per_atom": -0.998, "structure_is_from": "the Materials Project"}], "energy_above_that_mixture_meV_per_atom": -56}, "notes_on_the_results": {"notes": ["Learned potentials relaxed some other structures of this formula and put them higher, and DFT didn't calculate them. The nearest is in space group Pnma, and is estimated to lie about 70 meV per atom higher.", "The relaxed crystal is itself among the listed phases, one from the Materials Project, and the Materials Project or the COD lists a sample in its space group.", "No lower state came from starting with parallel or opposed spins."]}, "run_times": {"relaxation_and_ground_state": ["Our DFT code, r²SCAN single point, 9 runs: from 9 s (9 atoms, 250 k-points, light settings) to 39 s (18 atoms, 5×5×5 k-mesh, spin-polarised, light settings) on 4 vCPUs, summing to 3.2 min.", "Our DFT code, r²SCAN single point, 4 runs (spin-polarised, light settings): from 8 s (9 atoms, 225 k-points) to 45 s (18 atoms, 180 k-points) on 16 vCPUs, summing to 84 s.", "Our DFT code, r²SCAN single point (18 atoms, 162 k-points, spin-polarised, light settings): 4 s on one H100 GPU.", "Our DFT code, r²SCAN relaxation (9 atoms, 243 k-points, 5 steps): 20 s on 4 vCPUs (AMD EPYC 9R45).", "Our DFT code, r²SCAN single point with band energies (9 atoms, 360 k-points, bands at 120 k-points): 48 s on 4 vCPUs (Intel Xeon 6975P-C).", "Our DFT code, r²SCAN single point with density of states (9 atoms, 112 k-points, 896-point k-mesh for the density of states): 15 s on 4 vCPUs (AMD EPYC 9R45).", "Our DFT code, r²SCAN+SOC single point with density of states (9 atoms, 112 k-points, 896-point k-mesh for the density of states): 4 s on one H100 GPU.", "Together these used 41 vCPU-minutes and 8 s of an H100."]}}